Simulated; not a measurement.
{"formula": "Li2Ba3V2O7Cl4", "space_group": "C2/m", "property": "refractive index and optical absorption", "method": {"name": "r²SCAN by independent particles, moved to HSE06's gap, without excitons, local fields, phonons or spin–orbit coupling", "program": "dft", "known_error": "In our tests on 54 crystals with direct gaps over 1.2 eV, it missed the refractive index measured below the gap by 3% on average, while Abbe numbers were about a quarter too high, and absorption near the edge was often only half the measured."}, "notes": ["The onsets share the error of HSE06's gap. In our tests on 35 oxides of early transition metals to which it gave over 4 eV, HSE06's gap was always wider than the measured one, mostly an edge of absorption, by 1.0 eV on average.", "Coordinates of k are in the reciprocal axes of the conventional cell.", "The remaining notes are on the crystal's structure and ground state.", "In a chromate or an alkali metal's vanadate, the gap in r²SCAN can be too wide, as four were by 15 to 23% in our tests."], "structure": {"cell": {"a": 16.102, "b": 5.779, "c": 14.409, "beta": 90.33}, "sites": [["Li", "4e", 0.25, 0.25, 0], ["Li", "4i", 0.1973, 0, 0.3835], ["Ba", "2a", 0, 0, 0], ["Ba", "2c", 0, 0, 0.5], ["Ba", "4i", 0.3646, 0, 0.7727], ["Ba", "4i", 0.365, 0, 0.2204], ["V", "4i", 0.0032, 0, 0.2484], ["V", "4i", 0.1893, 0, 0.6268], ["O", "4i", 0.0882, 0, 0.6794], ["O", "4i", 0.0872, 0, 0.318], ["O", "4i", 0.1701, 0, 0.5128], ["O", "8j", 0.0022, 0.2327, 0.178], ["O", "8j", 0.242, 0.2352, 0.6647], ["Cl", "4i", 0.185, 0, 0.8794], ["Cl", "4i", 0.1878, 0, 0.1211], ["Cl", "4i", 0.3837, 0, 0.9985], ["Cl", "4i", 0.4957, 0, 0.3847]], "relaxed_in": "r²SCAN", "starting_structure": "a measured one from the Crystallography Open Database"}, "values": {"refractive_index_at_long_wavelengths": 1.84, "electronic_permittivity": 3.39, "refractive_index_at_589_nm": 1.88, "refractive_index_at_589_nm_by_polarisation": {"at 34° from a": 1.83, "along b": 1.88, "at 34° from c": 1.92}, "birefringence_at_long_wavelengths": 0.081, "birefringence_at_589_nm": 0.087, "abbe_number": 33, "onset_of_direct_absorption_at_1_per_μm_eV": 4.77, "onset_above_band_gap_eV": 0.22, "onset_of_direct_absorption_at_10_per_μm_eV": 5.17, "direct_absorption_at_589_nm_per_μm": 0, "efficiency_of_an_ideal_solar_cell_0.5_μm_thick_by_direct_absorption_percent": 0.0}, "ground_state": {"method": "r²SCAN", "program": "dft", "energy_above_hull_meV_per_atom": 0, "magnetic_order": "none"}, "notes_on_the_results": {"notes": ["Every transition is moved up by 1.05 eV, which makes the least direct gap 4.59 eV, as in HSE06. The band gap in HSE06 is 4.54 eV, and without phonons nothing is absorbed between the two.", "The transition across r²SCAN's least direct gap, at a point near k = (0, 0.18, 0), is forbidden or nearly so: its Kane energy 2|p|²/m is under 0.01 eV. The first transition at that point whose mean Kane energy is 1 eV or more lies 2.84 eV higher.", "Some polarisation reaches 1 per μm at 4.64 eV, and at 4.90 eV all of them do, a spread of 0.25 eV. The first polarisation lies at 44° from a and the last along b, 90° apart. In between, the strongest absorption falls back to 0.51 per μm, at 4.73 eV.", "Up to 12 eV, the mean ε₂, smoothed by 0.1 eV, has peaks of 2.4 at 6.2 eV and 5.5 at 9.1 eV."]}, "run_times": {"this_property": ["HSE06 single point with band energies (36 atoms, 12 k-points, bands at 5 k-points): 41 s on 32 vCPUs (AMD EPYC).", "r²SCAN single point with independent-particle optics (36 atoms, 24 k-points, 313 bands, k·p interpolation between the k-points): 68 s on 16 vCPUs (AMD EPYC).", "r²SCAN single point with independent-particle optics (36 atoms, 24 k-points, 1 k-point for the optics, 120 empty bands): 33 s on 16 vCPUs (AMD EPYC).", "Together these used 49 vCPU-minutes."]}}